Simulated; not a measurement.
{"formula": "La2O2(SO4)", "space_group": "C2/c", "property": "band gap", "method": {"name": "HSE06, without phonons or spin–orbit coupling, but for the values that name the coupling", "program": "dft"}, "notes": ["HSE06's band edges were sought on its k-mesh, at points where the ground state's bands lie at or near their edges, and where its own levels pointed to a narrower gap. So a place that symmetry doesn't fix is usually taken from those bands, and is only rough.", "Coordinates of k are in the reciprocal axes of the conventional cell."], "structure": {"cell": {"a": 14.41, "b": 4.289, "c": 8.387, "beta": 107.04}, "sites": [["La", "8f", 0.1673, 0.0058, 0.0836], ["S", "4e", 0, 0.442, 0.25], ["O", "8f", 0.001, 0.2387, 0.3942], ["O", "8f", 0.0888, 0.3658, 0.793], ["O", "8f", 0.2474, 0.4869, 0.6236]], "relaxed_in": "r²SCAN", "starting_structure": "a calculated one from the Materials Project"}, "values": {"band_gap_eV": 6.8, "gap_type": "indirect", "valence_top_at": "near k = (0.55, 0.3, −0.4)", "conduction_bottom_at": "Γ", "least_direct_gap_eV": 6.97, "least_direct_gap_at": "near k = (0.46, 0.33, −0.19)", "band_gap_with_spin_orbit_eV": 6.81}, "measured": ["Measured: band gap 5.3 eV (monoclinic)."], "ground_state": {"method": "r²SCAN", "program": "dft", "energy_above_hull_meV_per_atom": 0, "band_gap_eV": 5.29, "magnetic_order": "none"}, "notes_on_the_results": {"notes": ["The gap with spin–orbit coupling is HSE06's, plus the 0.01 eV that the coupling adds to the gap in r²SCAN on this structure."], "on_the_method": {"known_error": "In our tests on 19 crystals other than halides to which it gave over 6 eV, HSE06 missed the measured gap, mostly an edge of absorption, by 0.65 eV on average, and was usually too narrow."}}, "run_times": {"this_property": ["HSE06 single point with band energies (18 atoms, 30 k-points, bands at 3 k-points): 65 s on 16 vCPUs (AMD EPYC).", "r²SCAN+SOC single point with band energies (18 atoms, 36 k-points, with a search for the band edges): 4.0 min on 16 vCPUs (AMD EPYC).", "Together these used 81 vCPU-minutes.", "Of these, the runs added for a study of the band edges with spin–orbit coupling used 64 vCPU-minutes."]}}